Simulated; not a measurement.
{"property": "XPS core-level shifts at a defect", "host": "tetragonal SrTiO₃", "formula": "SrTiO3", "space_group": "I4/mcm", "defect": "Au on a site of Ti", "symbol": "Au_Ti(-1)", "charge": -1, "series": ["Core-level shifts of Au in tetragonal SrTiO₃", "Core-level shifts of the host's atoms around a guest on a site of Ti in tetragonal SrTiO₃"], "method": "Every value is calculated by DFT, and not measured, in the plane-wave PAW program VASP 6.6.1. The cell has 130 sites, on a lattice from r²SCAN in our DFT code, with one mean-value k-point, a cutoff of 410 eV and the PAW files Au, O, Sr_sv and Ti_sv. The start is the lowest state of this charge in an earlier search of many sites, shapes and spins, in r²SCAN and HSE06. Its relaxation is in the meta-GGA r²SCAN, as a closed shell. That state's bonds, charges and core levels are used to choose at most three atoms, within 5.5 Å of the defect. On that structure, r²SCAN, the screened hybrid HSE06 and the GGA PBEsol give each one's binding energy as the difference of two total energies (ΔSCF), without and with a whole core hole. Its electron leaves the cell, the valence electrons relax, and the atoms and the other core electrons are held. The hole has no spin, and there is no spin–orbit coupling. Such an energy holds a constant of the PAW file, so only its shift is given, from a reference in the same supercell. Our own code aligns each cell with the perfect one by its far atoms' core levels, and takes out the potential of a charged defect's images, as Kumagai and Oba's point charges (Phys. Rev. B 89, 195205) in the crystal's calculated static permittivity. Bader charges are from critic2, with the smooth valence density summed in the whole density's basins, so they can differ from all-electron ones. The warm-ups start from neutral atoms' density, which in a charged cell draws a harmless warning from VASP's mixer (BRMIX).", "definitions": "A positive shift is to a higher binding energy. It's that between two peaks of one sample, with one Fermi level, in the limit of few defects. A defect that moves the Fermi level also moves all the peaks together, which isn't counted. A charged defect's own potential is counted, with no screening by free carriers or by a nearby defect of the other sign. The initial-state part is from the Kohn–Sham core level in the ground state, and the screening part is the rest, which is negative where the electrons screen the hole better than at the reference. The final state is the one that an SCF with a closed shell reached, and there are no satellites, widths or intensities. Few atoms lie beside a dilute defect, so a shift doesn't show that its peak could be seen. A small v is a vacancy.", "lab_check": "This method missed its lab check, whose mark was a mean miss of 25%. On 36 shifts of a host's atom with one or two known bonds changed, r²SCAN's mean miss was 0.63 eV, or 56% of the measured shifts' mean size (59% in HSE06 and 52% in PBEsol). Of the 34 that were measured at 0.3 eV or more, it gave 33 the right sign and 1 almost no shift, but it gave the smaller shift of Si–H in silicon the wrong sign. All are lines of O, C, Si, Ge or As, so no metal's line was checked, and none was measured at a lone defect in a bulk crystal. They are of the same bond at a surface, at an interface or in a film, where its strain, screening and charge differ. Our shift was too large in 13 of the 14 where our defect was charged (mostly O–H), and too small in 15 of the 22 where it was neutral. On 6 shifts between two forms of a guest, mostly in heavily doped or implanted samples, r²SCAN's mean miss was 2.55 eV (89%), with every sign right. Most of that miss is from two shifts in SiO₂ between forms of opposite charge, which it made about 2.5 times too large.", "known_error": "In our tests in r²SCAN, a cell about twice as large moved 35 shifts at 16 charged defects by a mean 0.02 eV (1.5% of their mean size) and at most 0.08, and 12 shifts at 6 neutral ones by a mean 0.04 eV (6%) and at most 0.15, at a deep defect in silicon. A cutoff of 600 eV with harder PAW files for the light elements moved 20 shifts by a mean 0.01 eV (0.7%). Like atoms' core levels in the perfect cells differ by up to 0.04 eV, and mostly by under 0.01, so a shift of under 0.1 eV means little. Searching 47 defects again, with three times the random moves, found a state that was over 0.1 eV lower at 5 of their 154 stable charges (3%), all in oxides.", "notes": ["Au's PAW file holds its 5s and 5p shells frozen. It wasn't tested, but in our tests on gas molecules such files made W's and Pt's 4f shifts 31 and 4% larger than all-electron ΔSCF's in PySCF."], "lines": [{"line": "Au 4f", "atom": "Au1", "which": "the defect's own Au", "neighbours_in_r²SCAN": "6 O at 1.99 to 2.34 Å", "Bader_charge_in_r²SCAN_e": 1.22, "against": "the line of Au_Ti(-3) in the same crystal", "shift_eV": {"r²SCAN": 1.82, "HSE06": 2.24, "PBEsol": 1.67}, "agreement_between_methods": "The three methods agree on the sign. They span 0.57 eV, or 30% of their mean size.", "parts_in_r²SCAN_eV": {"initial_state": 2.36, "screening": -0.54}, "alignment_and_images_included_in_r²SCAN_eV": 0.05, "reference_sites_in_r²SCAN": [{"neighbours": "4 O at 1.98 to 2.45 Å and 2 Sr at 2.89 to 2.90 Å", "Bader_charge_e": 0.42}]}, {"line": "O 1s", "atom": "O5", "which": "the O whose bonds the defect changes most, or one of several such, which is on or near a site of its own, 2.0 Å from the nearest part of the defect", "neighbours_in_r²SCAN": "1 Ti at 1.95 Å, 1 Au at 2.01 Å and 4 Sr at 2.59 to 2.98 Å", "Bader_charge_in_r²SCAN_e": -1.18, "against": "the line of O on the same kind of site in the perfect crystal", "shift_eV": {"r²SCAN": 0.36, "HSE06": 0.33, "PBEsol": 0.41}, "shift_from_the_mean_line_of_all_its_sites_eV": {"r²SCAN": 0.35, "HSE06": 0.33, "PBEsol": 0.4}, "agreement_between_methods": "The three methods agree on the sign. They span 0.08 eV, or 22% of their mean size.", "parts_in_r²SCAN_eV": {"initial_state": 0.57, "screening": -0.21}, "alignment_and_images_included_in_r²SCAN_eV": 0.05, "reference_sites_in_r²SCAN": [{"is_this_atom's": true, "share": 0.67, "neighbours": "2 Ti at 1.96 Å and 4 Sr at 2.67 to 2.85 Å", "Bader_charge_e": -1.31, "shift_from_the_mean_eV": 0.0}, {"share": 0.33, "neighbours": "2 Ti at 1.96 Å and 4 Sr at 2.76 Å", "Bader_charge_e": -1.31, "shift_from_the_mean_eV": 0.01}]}, {"line": "Sr 3d", "atom": "Sr8", "which": "the Sr whose bonds the defect changes most, or one of several such, which is on or near a site of its own, 3.4 Å from the nearest part of the defect", "neighbours_in_r²SCAN": "12 O at 2.59 to 3.16 Å", "Bader_charge_in_r²SCAN_e": 1.62, "against": "the line of Sr in the perfect crystal", "shift_eV": {"r²SCAN": 0.08, "HSE06": 0.08, "PBEsol": 0.09}, "agreement_between_methods": "The three methods agree that it's within 0.1 eV of zero. They span 0.01 eV.", "parts_in_r²SCAN_eV": {"initial_state": 0.09, "screening": -0.01}, "alignment_and_images_included_in_r²SCAN_eV": 0.05, "reference_sites_in_r²SCAN": [{"neighbours": "12 O at 2.67 to 2.85 Å", "Bader_charge_e": 1.63}]}], "structure_in_r²SCAN": {"shape": "One Au lies on a 6-fold site of Ti, with 6 O at 1.99 to 2.34 Å.", "largest_force_eV_per_Å": 0.03, "triplet_above_the_closed_shell_at_this_structure_and_k_point_eV": 1.26, "nearest_and_most_shifted_atoms": {"columns": "atom, x, y and z (Å from the defect's middle), Bader charge (e), and initial-state shift (eV; Au 4f, O 1s, Sr 3d and Ti 2p) from its own site in the perfect crystal, or for one of the defect's own atoms from its reference", "rows": ["Au1 0.000 0.000 0.000 +1.22 +2.36", "O2 -1.415 -1.399 0.003 -1.18 +0.65", "O3 1.418 1.397 -0.013 -1.18 +0.65", "O4 -1.401 1.409 0.266 -1.18 +0.56", "O5 1.401 -1.410 -0.265 -1.18 +0.57", "O6 0.357 -0.350 2.279 -1.20 -0.41", "O7 -0.363 0.346 -2.281 -1.20 -0.39", "Sr8 -0.008 -2.777 -1.958 +1.62 +0.09", "Sr9 0.014 2.785 -1.947 +1.62 -0.04", "Sr10 2.788 0.007 -1.950 +1.62 +0.09", "Sr11 0.007 2.774 1.972 +1.62 +0.09", "Sr12 -2.796 -0.010 -1.946 +1.62 -0.07", "Sr13 2.788 0.008 1.960 +1.62 -0.07", "Sr14 -0.014 -2.787 1.962 +1.62 -0.04", "Sr15 -2.788 -0.013 1.963 +1.62 +0.09", "Ti16 2.769 -2.769 0.003 +2.28 +0.04", "Ti17 -0.013 -0.002 3.960 +2.25 -0.69", "Ti18 0.004 0.006 -3.962 +2.25 -0.68"]}, "references": {"Au_Ti(-3)": "One Au lies 0.95 Å from a 6-fold site of Ti, with 4 O at 1.98 to 2.45 Å and 2 Sr at 2.89 to 2.90 Å. Of the host's other atoms, these have drawn together: Sr–O from 2.85 to 2.36 Å. Of the host's other atoms, these have drawn apart: O–Sr from 2.67 to 3.50 Å."}, "primitive_cell_Å": ["-5.5178 0.0000 0.0000", "0.0000 -5.5178 0.0000", "2.7589 2.7589 3.9129"], "supercell_matrix": [[-2, 1, 0], [-1, -1, 1], [2, 1, 3]], "nearest_image_Å": 12.3}, "run_times": ["r²SCAN relaxation in VASP, with core levels and a triplet's single point, 2 runs (130 atoms): 1,013 to 1,113 s each on 16 vCPUs (AMD EPYC).", "r²SCAN relaxation of the perfect cell in VASP, with core levels and Bader charges (130 atoms): 259 s on 16 vCPUs (AMD EPYC).", "r²SCAN single point in VASP, and its Bader charges in critic2, 3 runs (130 atoms): 164 to 336 s each on 16 vCPUs (AMD EPYC, Intel Xeon).", "r²SCAN single points without a core hole and with each, in VASP, from a semilocal warm-up, 4 runs (130 atoms): 279 to 1,128 s each on 16 vCPUs (AMD EPYC).", "HSE06 single point without a core hole, in VASP, from a semilocal warm-up, 3 runs (130 atoms): 946 to 1,361 s each on 16 vCPUs (AMD EPYC, Intel Xeon).", "HSE06 single point with a core hole, in VASP, from a semilocal warm-up, 7 runs (130 atoms): 853 to 1,512 s each on 16 vCPUs (AMD EPYC, Intel Xeon).", "PBEsol single points without a core hole and with each, in VASP, from a semilocal warm-up, 4 runs (130 atoms): 173 to 597 s each on 16 vCPUs (AMD EPYC).", "PBEsol single point without a core hole, in VASP, from a semilocal warm-up (130 atoms): 203 s on 16 vCPUs (AMD EPYC)."]}